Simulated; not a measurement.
{"formula": "MnTa2NbS8", "space_group": "Pmm2", "property": "plasma frequency and Fermi velocity", "method": {"name": "r²SCAN+rVV10", "program": "The DFT code and BoltzTraP2 26.3.1", "known_error": "In our tests on 28 metals, its plasma frequencies missed the measured ones by 13% in the median and were mostly too high, most of all in the magnets Fe and FeSn, at 1.7 and 2.6 times the measured."}, "notes": ["BoltzTraP2 interpolated the bands from 224 irreducible k-points. The sums over the Fermi surface are at 300 K, without spin–orbit coupling. The plasma frequency is Drude's, unscreened. All electrons are taken to have one mean free path λ, which isn't calculated. Correlations that make electrons heavier are left out.", "These are the figures of the magnetic order that is given, and can change much with that order.", "The remaining notes are on the crystal's structure and ground state.", "Without a U, r²SCAN+rVV10 can turn an insulating sulfide or selenide with moments into a metal, as r²SCAN did GaV₄S₈ in our tests, though most such metals had no gap in HSE06 either.", "r²SCAN+rVV10 can give a metal moments that are too large, or that the real one lacks, and can choose the wrong order."], "caution": "The crystal's structure or ground state is in some doubt; see the notes after the results.", "values": {"plasma_frequency_eV": 1.74, "rms_fermi_velocity_1e5_m_per_s": 2.29, "resistivity_times_mean_free_path_1e-16_ohm_m2": 40.7, "lowest_plasma_frequency_eV": 0.35, "highest_plasma_frequency_eV": 2.48, "resistivity_times_mean_free_path_along_best_axis_1e-16_ohm_m2": 20.0, "resistivity_times_mean_free_path_along_worst_axis_1e-16_ohm_m2": 471}, "structure": {"cell": {"a": 3.304, "b": 12.213, "c": 5.684}, "sites": [["Mn", "1a", 0, 0, 0], ["Ta", "1c", 0.5, 0, 0.5139], ["Ta", "1d", 0.5, 0.5, 0.8258], ["Nb", "1b", 0, 0.5, 0.3408], ["S", "2g", 0, 0.123, 0.3305], ["S", "2g", 0, 0.3737, 0.9999], ["S", "2h", 0.5, 0.12, 0.8547], ["S", "2h", 0.5, 0.3701, 0.5001]], "relaxed_in": "r²SCAN+rVV10", "starting_structure": "a calculated one, made by putting other elements into a structure from the Materials Project or the Crystallography Open Database and relaxing it with the learned potential PET-OMat"}, "ground_state": {"method": "r²SCAN+rVV10", "program": "dft", "energy_above_hull_meV_per_atom": 69, "magnetic_order": "antiferromagnetic", "kind_of_order_is_decided_in_this_method": false}, "notes_on_the_results": {"notes": ["The plasma frequency is 2.48 eV along c, 1.68 along a and 0.35 along b, with a root mean square of 1.74. On their own k-mesh, these sums have 0.42 states per eV and atom at the Fermi level.", "The resistivity times λ is 20.0 × 10⁻¹⁶ Ω m² along c, 46.7 along a and 471 along b, with a harmonic mean of 40.7.", "The remaining notes are on the crystal's structure and ground state.", "The magnetic order is undecided, since the lowest states are too close to rank with confidence."]}, "run_times": {"this_property": ["r²SCAN+rVV10 single point with band energies, 5 runs (24 atoms, 216 k-points, spin-polarised): from 67 s (bands at 40 k-points) to 3.3 min (bands at 320 k-points) on 16 vCPUs (AMD EPYC), summing to 11 min.", "BoltzTraP2, band interpolation and Boltzmann transport, 3 runs (24 atoms, 12 bands): from 3 s (40 irreducible k-points) to 3 s (224 irreducible k-points) on 4 vCPUs (AMD EPYC), summing to 9 s.", "Together these used 3.0 vCPU-hours."]}}